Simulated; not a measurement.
{"material": "amorphous SiO₂/largely crystalline HfO₂ with an oxide layer of 75% Be and 25% Sc", "family": "dipole layers between amorphous silica and largely crystalline hafnia", "design": {"dopant": "Sc", "codopant": "Be", "share": 75}, "added_cations_1e14_per_cm2": {"Be": 5.44, "Sc": 1.81}, "method": "Learned potentials made this structure. NEP89 quenched the two films, and PET-MAD relaxed them, and then, with every mass set to 25 u, melted the middle of the stack at 5000 K, held it at 3200 K for 4.5 ps, cooled it to 1400 K in 9 ps and then to 100 K, and relaxed it. r²SCAN at 500 eV (PAW, Γ point, dipole correction) then relaxed it for up to 12 steps, towards 0.12 eV/Å. Atoms tagged 0 stayed where the potentials put them, and those tagged 2 moved as one body. The undoped stacks' and crystalline oxides' values were calculated beforehand in the DFT code, with the same PAW files. A threshold shift is the vacuum step of a blank, which is the same stack with a layer of HfO₂, less this stack's.", "check_against_measurements": "This method missed its check: for six elements, differences between mean shifts were 0.32 V off, where 0.25 was allowed and predicting no change gives 0.44. That supports a large change's direction, and not its size. The other quantities are unchecked. No measured shift was compared for Be. Measured with Sc alone, in other stacks: −0.05 V for a whole film of its oxide, with fixed charge taken out (Adachi et al., ECS Transactions 11(4), 157, 2007).", "limits": "There is no silicon channel, gate metal or fixed charge, and the layer was put at the interface by hand. The potentials have no explicit long-range electrostatics. PET-MAD's energies favour large dipoles more than r²SCAN's do, so it probably exaggerates differences between layers. The slab's free faces can set its gap. The melt's height is fixed by an assumed volume for each oxide, which the added thickness mostly repeats.", "note": "This is one small glass. Its step scatters from glass to glass by 0.6 to 1.2 V, depending on the layer, so only the mean of many is a prediction. A state's shares are as the DFT code divides it among the atoms, and another division would give other shares.", "zero_of_the_shifts": "The blank only adds HfO₂ to HfO₂, which should shift nothing, yet its vacuum step lies 0.26 ± 0.05 V from that of the stack with no layer, for an unknown cause. So the zero of these shifts is unsure by about that much, and those from the blank were mostly more negative than the measured ones.", "threshold_shift_of_all_cells_V": {"mean": 0.051, "standard_error": 0.065, "cells": 128, "mean_from_the_stack_with_no_layer": 0.316}, "r2SCAN": {"vacuum_step_hafnia_less_silica_eV": 0.603, "slab_gap_eV": 3.956, "highest_filled_state_shares": {"O": 0.94, "Si": 0.0, "Hf": 0.06, "Be": 0.0, "Sc": 0.0}, "lowest_empty_state_shares": {"O": 0.65, "Si": 0.21, "Hf": 0.11, "Be": 0.01, "Sc": 0.02}, "threshold_shift_V": -1.057, "largest_force_left_eV_per_angstrom": 0.089, "dopants": {"Be": {"effective_coordination_number": 3.24, "oxygen_bond_angstrom": 1.582, "share_of_its_oxygens_on_Si": 0.35, "share_of_its_oxygens_on_Hf": 0.76}, "Sc": {"effective_coordination_number": 4.66, "oxygen_bond_angstrom": 2.055, "share_of_its_oxygens_on_Si": 0.2, "share_of_its_oxygens_on_Hf": 0.8}}, "Si_O_Si_bridges": 42, "oxygens_on_one_Si": 12, "O_O_bonds": 0}, "structure_from_the_learned_potentials": {"cell_angstrom": [10.5, 10.5, 28.0], "elements": "O O Si Si Si O O O Si O O Si O O Si O Si O Si Si O O O O O Si O Si O O O O Si O Si Si O O Si O O O O Si O O O O O O Si O O Si O O O O O O Si O Si O Si Si O O O Si Si O O O O O O O Hf O O Hf O Hf O Hf Hf O Hf O Hf Hf O O Hf O O O Hf O O O O O O Hf O O Hf O O Hf O O Hf O Hf O Hf O Hf Hf Hf O Hf O Hf O O O Hf O O O O O O O O O Hf O O Hf O Be O O Be O O Be Sc O O Be Be Sc O O Be", "tags": "11100011100110011011101000011110000000100010011110101111001111101011100022111121112122111221121122212221122111211111211112212211121212112211111211111111111111111", "positions_angstrom": [[4.392, 8.847, 10.557], [9.697, 0.998, 10.51], [1.418, 6.689, 11.102], [5.177, 0.056, 6.886], [10.236, 8.836, 7.271], [8.065, 0.122, 8.585], [2.98, 6.666, 11.5], [1.97, 0.011, 10.661], [6.36, 0.928, 12.333], [1.141, 4.42, 7.665], [4.697, 5.555, 5.705], [0.445, 2.892, 14.089], [8.409, 9.671, 13.981], [2.021, 5.082, 5.3], [1.091, 3.98, 6.099], [1.044, 8.23, 11.558], [4.244, 10.176, 14.029], [6.965, 6.523, 6.848], [9.233, 10.249, 9.652], [4.767, 4.893, 9.449], [1.25, 6.401, 9.515], [5.476, 10.496, 8.448], [8.405, 6.714, 9.327], [4.266, 1.364, 6.486], [8.49, 2.088, 6.856], [3.159, 6.142, 5.831], [2.283, 10.496, 5.515], [5.629, 9.684, 9.849], [0.297, 5.776, 11.847], [1.202, 2.456, 10.032], [5.021, 6.411, 9.9], [9.384, 10.019, 6.476], [2.674, 8.983, 6.029], [4.204, 9.258, 6.606], [2.622, 1.268, 6.499], [8.585, 3.684, 6.512], [8.774, 4.814, 7.692], [2.877, 6.382, 7.418], [2.259, 1.306, 9.683], [6.706, 0.15, 6.279], [2.934, 7.616, 5.147], [1.292, 8.655, 6.86], [0.277, 2.514, 12.518], [8.154, 0.487, 7.007], [1.854, 2.555, 5.92], [8.809, 9.154, 10.819], [3.177, 4.608, 9.288], [7.616, 0.456, 16.465], [5.228, 3.886, 10.626], [9.471, 7.399, 7.079], [4.207, 2.87, 11.387], [7.084, 4.106, 5.921], [6.673, 8.47, 9.622], [10.355, 2.441, 10.938], [6.326, 0.207, 10.897], [5.391, 7.054, 12.419], [10.009, 3.853, 5.666], [5.543, 4.683, 8.069], [3.141, 9.62, 12.958], [8.007, 7.237, 11.889], [7.897, 7.802, 10.389], [1.565, 2.074, 14.888], [1.762, 9.688, 12.044], [2.164, 1.002, 8.058], [4.458, 7.281, 11.153], [2.068, 5.464, 8.481], [9.461, 3.678, 10.533], [3.682, 1.878, 10.198], [3.304, 3.512, 12.556], [8.352, 6.4, 7.711], [6.032, 5.204, 6.595], [10.206, 9.215, 8.852], [9.322, 3.287, 21.209], [1.816, 10.148, 20.59], [7.833, 1.064, 18.982], [2.539, 10.412, 16.699], [5.802, 10.287, 13.441], [7.582, 4.21, 19.454], [3.259, 8.548, 21.038], [2.33, 7.222, 16.708], [2.274, 4.658, 18.152], [9.571, 8.654, 12.866], [9.9, 8.632, 22.853], [5.9, 3.49, 20.149], [1.847, 1.553, 22.515], [3.028, 1.512, 20.852], [6.942, 6.042, 13.299], [4.683, 5.503, 19.831], [6.936, 9.439, 15.234], [4.076, 3.33, 21.004], [8.633, 1.369, 21.004], [1.52, 10.382, 18.493], [6.042, 2.494, 15.408], [6.757, 4.704, 21.749], [5.947, 10.422, 19.985], [8.328, 3.297, 17.17], [9.713, 6.982, 20.967], [7.159, 7.695, 22.78], [5.884, 6.568, 21.828], [7.319, 6.782, 20.331], [9.827, 10.123, 20.713], [1.451, 3.504, 20.715], [1.928, 8.6, 22.668], [6.747, 2.054, 21.177], [5.558, 3.771, 17.91], [0.573, 6.874, 22.428], [1.67, 6.764, 20.73], [10.406, 1.166, 18.242], [6.699, 7.526, 18.529], [0.412, 3.64, 16.762], [1.839, 4.979, 22.738], [4.362, 3.252, 14.326], [0.012, 6.477, 16.581], [5.075, 1.915, 12.4], [6.666, 2.166, 17.383], [5.857, 4.345, 13.534], [8.666, 5.192, 20.97], [7.835, 5.111, 15.06], [0.794, 3.292, 18.718], [4.698, 9.204, 15.269], [8.869, 10.165, 17.939], [2.97, 5.124, 21.029], [0.459, 3.336, 22.409], [9.903, 4.644, 19.084], [8.329, 8.491, 21.375], [9.842, 1.371, 22.697], [3.876, 8.62, 17.153], [5.325, 1.591, 19.009], [2.316, 1.723, 18.991], [7.326, 10.285, 21.373], [1.587, 5.187, 16.198], [9.863, 5.162, 22.75], [7.9, 6.064, 17.716], [5.343, 8.34, 20.591], [0.187, 9.005, 17.698], [2.982, 8.835, 18.929], [3.888, 6.715, 22.09], [4.254, 10.472, 21.276], [3.782, 1.096, 14.654], [5.58, 9.371, 18.089], [8.596, 6.667, 15.941], [3.471, 4.495, 15.643], [5.058, 6.956, 17.367], [0.634, 10.221, 22.303], [0.528, 10.06, 13.006], [9.552, 3.091, 16.306], [0.673, 4.572, 14.281], [7.018, 7.479, 14.69], [2.438, 0.995, 15.529], [7.622, 1.722, 12.813], [7.949, 8.485, 16.792], [8.472, 4.576, 18.263], [7.612, 3.222, 14.178], [9.814, 7.06, 14.035], [8.708, 4.867, 12.801], [10.163, 5.598, 13.407], [9.496, 4.814, 11.477], [4.273, 5.157, 17.825], [9.494, 2.63, 14.838], [7.92, 8.978, 19.278], [0.841, 7.688, 17.113]]}, "structure_after_r2SCAN": {"cell_angstrom": [10.5, 10.5, 28.0], "elements": "O O Si Si Si O O O Si O O Si O O Si O Si O Si Si O O O O O Si O Si O O O O Si O Si Si O O Si O O O O Si O O O O O O Si O O Si O O O O O O Si O Si O Si Si O O O Si Si O O O O O O O Hf O O Hf O Hf O Hf Hf O Hf O Hf Hf O O Hf O O O Hf O O O O O O Hf O O Hf O O Hf O O Hf O Hf O Hf O Hf Hf Hf O Hf O Hf O O O Hf O O O O O O O O O Hf O O Hf O Be O O Be O O Be Sc O O Be Be Sc O O Be", "tags": "11100011100110011011101000011110000000100010011110101111001111101011100022111121112122111221121122212221122111211111211112212211121212112211111211111111111111111", "positions_angstrom": [[4.283, 8.838, 10.471], [9.653, 0.999, 10.484], [1.281, 6.705, 11.045], [5.177, 0.056, 6.886], [10.236, 8.836, 7.271], [8.065, 0.122, 8.585], [2.843, 6.682, 11.447], [1.844, 0.036, 10.621], [6.199, 0.922, 12.308], [1.141, 4.42, 7.665], [4.697, 5.555, 5.705], [0.206, 2.928, 14.009], [8.164, 9.647, 13.934], [2.021, 5.082, 5.3], [1.091, 3.98, 6.099], [0.894, 8.242, 11.462], [4.02, 10.162, 13.928], [6.965, 6.523, 6.848], [9.219, 10.241, 9.643], [4.745, 4.888, 9.439], [1.192, 6.405, 9.45], [5.476, 10.496, 8.448], [8.361, 6.72, 9.319], [4.266, 1.364, 6.486], [8.49, 2.088, 6.856], [3.159, 6.142, 5.831], [2.283, 10.496, 5.515], [5.551, 9.66, 9.83], [0.143, 5.795, 11.753], [1.121, 2.484, 9.972], [4.938, 6.411, 9.882], [9.384, 10.019, 6.476], [2.674, 8.983, 6.029], [4.204, 9.258, 6.606], [2.622, 1.268, 6.499], [8.585, 3.684, 6.512], [8.774, 4.814, 7.692], [2.877, 6.382, 7.418], [2.181, 1.326, 9.668], [6.706, 0.15, 6.279], [2.934, 7.616, 5.147], [1.292, 8.655, 6.86], [0.13, 2.548, 12.437], [8.154, 0.487, 7.007], [1.854, 2.555, 5.92], [8.727, 9.158, 10.776], [3.157, 4.589, 9.276], [7.275, 0.43, 16.352], [5.199, 3.868, 10.601], [9.471, 7.399, 7.079], [4.113, 2.886, 11.328], [7.084, 4.106, 5.921], [6.594, 8.456, 9.556], [10.259, 2.475, 10.859], [6.234, 0.168, 10.89], [5.227, 7.085, 12.387], [10.009, 3.853, 5.666], [5.543, 4.683, 8.069], [2.964, 9.56, 12.851], [7.832, 7.293, 11.858], [7.807, 7.817, 10.355], [1.372, 2.17, 14.806], [1.578, 9.684, 11.975], [2.164, 1.002, 8.058], [4.321, 7.291, 11.111], [2.068, 5.464, 8.481], [9.359, 3.689, 10.405], [3.613, 1.892, 10.136], [3.141, 3.538, 12.426], [8.352, 6.4, 7.711], [6.032, 5.204, 6.595], [10.206, 9.215, 8.852], [8.894, 3.276, 21.051], [1.389, 10.136, 20.433], [7.45, 1.052, 18.842], [2.214, 10.412, 16.531], [5.588, 10.285, 13.379], [7.18, 4.115, 19.287], [2.831, 8.536, 20.881], [1.986, 7.242, 16.552], [1.903, 4.656, 18.039], [9.369, 8.674, 12.856], [9.473, 8.62, 22.696], [5.48, 3.48, 20.024], [1.419, 1.541, 22.358], [2.6, 1.5, 20.695], [6.768, 6.002, 13.211], [4.285, 5.496, 19.69], [6.651, 9.387, 15.154], [3.648, 3.318, 20.847], [8.206, 1.357, 20.847], [1.169, 10.397, 18.32], [5.701, 2.458, 15.312], [6.33, 4.692, 21.592], [5.516, 10.407, 19.859], [7.967, 3.264, 16.977], [9.285, 6.97, 20.81], [6.732, 7.683, 22.622], [5.456, 6.556, 21.671], [6.89, 6.756, 20.171], [9.4, 10.111, 20.556], [1.024, 3.492, 20.558], [1.5, 8.588, 22.511], [6.308, 2.021, 21.03], [5.175, 3.745, 17.753], [0.146, 6.862, 22.271], [1.243, 6.752, 20.572], [10.023, 1.164, 18.082], [6.316, 7.514, 18.383], [0.062, 3.652, 16.63], [1.412, 4.967, 22.58], [4.077, 3.28, 14.261], [-0.308, 6.462, 16.559], [4.915, 1.906, 12.349], [6.302, 2.133, 17.307], [5.626, 4.341, 13.493], [8.239, 5.18, 20.812], [7.677, 5.074, 14.926], [0.386, 3.287, 18.579], [4.438, 9.177, 15.157], [8.512, 10.137, 17.843], [2.543, 5.112, 20.872], [0.031, 3.324, 22.252], [9.489, 4.628, 18.93], [7.902, 8.479, 21.218], [9.415, 1.359, 22.539], [3.525, 8.618, 17.01], [4.917, 1.569, 18.85], [1.93, 1.727, 18.826], [6.899, 10.273, 21.215], [1.263, 5.202, 16.102], [9.436, 5.15, 22.592], [7.49, 6.007, 17.583], [4.916, 8.328, 20.434], [-0.158, 9.011, 17.541], [2.603, 8.846, 18.768], [3.461, 6.703, 21.933], [3.827, 10.46, 21.119], [3.506, 1.074, 14.509], [5.219, 9.365, 17.933], [8.309, 6.639, 15.896], [3.177, 4.54, 15.548], [4.689, 6.955, 17.225], [0.207, 10.209, 22.145], [0.358, 10.062, 12.948], [9.243, 3.041, 16.188], [0.397, 4.598, 14.185], [6.786, 7.427, 14.608], [2.177, 1.004, 15.388], [7.448, 1.724, 12.79], [7.643, 8.455, 16.708], [8.069, 4.52, 18.11], [7.314, 3.168, 14.214], [9.612, 7.062, 13.969], [8.518, 4.914, 12.636], [9.918, 5.62, 13.311], [9.358, 4.827, 11.357], [3.908, 5.144, 17.677], [9.258, 2.594, 14.716], [7.516, 8.964, 19.15], [0.518, 7.694, 17.001]]}, "run_times": ["melt and quench of 2 cells with the learned potential PET-MAD, 64 runs (161 atoms): 1,920 to 4,810 s each on 4 vCPUs (AMD EPYC, Intel Xeon).", "r²SCAN relaxation, 128 runs (161 atoms): 111 to 1,269 s each on 16 vCPUs (AMD EPYC, Intel Xeon).", "HSE06 single point, 4 runs (161 atoms): 605 to 812 s each on 16 vCPUs (AMD EPYC, Intel Xeon)."]}